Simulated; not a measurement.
{"formula": "BN", "space_group": "F-43m", "property": "core-level shift in X-ray photoemission", "of": {"line": "B 1s", "reference": "ZrB₂, in space group 191"}, "method": {"name": "r²SCAN without spin–orbit coupling, with a core electron taken out of one atom in a supercell of 128 atoms, and the valence electrons relaxed (ΔSCF). Our own script subtracts the reference crystal's result", "program": "VASP 6.6.1, with our DFT code and pydefect 0.10.1 for a charged supercell's images", "known_error": "In our tests on 31 lines of mostly covalent crystals with a gap and no oxygen or halogen, it missed the measured shifts by 0.3 eV on average, usually too high, and by about 0.9 in diamond, AlN and ZnS, while in ionic oxides most shifts were about 1 eV too high."}, "notes": ["The hole leaves the supercell charged. The screening part includes a correction of +0.51 eV for its periodic images, with the electrons' permittivity of 4.5 that our DFT code gives in r²SCAN.", "Counted from the valence band's top, as the known error's measurements of such crystals are too, a shift tells as much of that top as of the atom's charge. Counted from the Fermi level, as most spectra are, the line would lie higher by up to that top's real distance from the conduction band. The top is r²SCAN's, whose error differs between kinds of state, so a small shift between two crystals with unlike tops may be the functional's.", "A positive shift is a higher binding energy than the reference's. The initial-state part is from the level's depth in the ground state, and the screening part is positive where the hole is screened less well than in the reference. Satellites, vibrations and surfaces are left out.", "The level's depth is from the crystal's own cell, and the screening part from two runs of the supercell with the same settings, with the hole and without. There the hole's atom is a species of its own, and the others may have softer PAW files.", "The reference was calculated at its measured structure.", "The remaining notes are on the crystal's structure and ground state.", "The measured crystal that matches it was made under high pressure, and may be only metastable at normal pressure.", "A real form can lie above another if it is made at high pressure or temperature. DFT can also misrank two forms, as r²SCAN puts rutile above anatase, and hcp Co above bcc.", "The gap in r²SCAN is typically 20 to 30% too narrow, by our tests."], "structure": {"cell": {"a": 3.61}, "sites": [["B", "4a", 0, 0, 0], ["N", "4c", 0.25, 0.25, 0.25]], "relaxed_in": "r²SCAN", "starting_structure": "a measured one from the Crystallography Open Database"}, "values": {"binding_energy_from_the_valence_band_top_eV": 188.78, "binding_energy_shift_eV": 0.88, "initial_state_part_eV": -1.01, "screening_part_eV": 1.9, "counted_from": "the valence band's top", "reference_counted_from": "the Fermi level"}, "ground_state": {"method": "r²SCAN", "program": "our DFT code", "energy_above_hull_meV_per_atom": 59, "magnetic_order": "none"}, "notes_on_the_results": {"notes": ["The remaining notes are on the crystal's structure and ground state.", "The crystal lies 59 meV per atom above another structure of this formula, a measured one (COD 9008997) in space group P6_3/mmc, whose strongest bonds, judged by their lengths, form layers."]}, "run_times": {"this_property": ["Our DFT code, r²SCAN DFPT permittivity and Born charges with their ground state (2 atoms, 9×9×9 k-mesh, 9×9×9 k-mesh for the density and further k-points of its own for the field's response): 4 s on 4 vCPUs (AMD EPYC).", "pydefect, image-charge correction: 1 s on 4 vCPUs (AMD EPYC).", "Its runs, timed or not, include those on its reference."]}}